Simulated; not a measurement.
{"formula": "Rb3DyV2O8", "space_group": "P-3m1", "property": "relaxed structure and formation energy", "method": {"name": "r²SCAN", "program": "our DFT code", "known_error": "On compounds of trivalent lanthanides with 4f in the core in our tests, it missed measured volumes by 1.5% and five formation enthalpies by 0.1 eV per atom on average. Its competing phases and elements may have used any of our builds. Put on one zero, their energies agreed within 0.13 meV per atom in nine of ten, but about one magnetic run in fifty ended in another state."}, "notes": ["A learned potential took the relaxation's first steps, and DFT finished it. No distortion of lower symmetry was looked for, except any that an order of spins or orbitals brings, so the crystal may be unstable against one.", "The hull is built from a list of measured and predicted phases of these elements, in the same method. Most of those were relaxed by a learned potential and then loosely by DFT, which in a few left the potential's cell as it was.", "A label such as Rb1 counts that element's sites, in the structure's order.", "The formation energy is relative to bcc Rb, hcp Dy (taken without spin, though weak 5d moments would lower that metal by about 20 meV per atom in r²SCAN with 4f frozen), bcc V and O₂ molecules.", "Our list of phases has no other structure of this formula, so none was compared.", "Dy is calculated as trivalent, with its 4f electrons held in the core, so their moment and levels are left out. Its PAW file is pslibrary's, regenerated with an added f projector that was set by agreement with VASP.", "Holding 4f in the core leaves false steps in formation energy from one lanthanide to the next. In our tests against measurement, and relative to La₂O₃, the sesquioxides in plain r²SCAN are bound too weakly by 0.4 eV for each Pr, 0.25 for Nd and 0.1 for Sm, and too strongly by up to 0.1 for Tb to Er and 0.2 for Tm. Gd's and Lu's, with 4f in the valence, are 0.15 and 0.2 too weak on that scale. The steps are smaller in alloys. The energy above the hull mostly cancels these steps. A frozen 4f shell overstates the lanthanides' contraction. In our r²SCAN tests against measured cells, insulators' volumes were typically 2% too large with Pr or Nd and 1 to 2% too small with Dy to Tm, against 0.5% too large with Y, La or Lu.", "The gap in r²SCAN is usually too narrow, but the 4f levels that are left out, above all Pr's and Tb's, can really lie inside a wide gap, and make the real one narrower still."], "values": {"formation_energy_eV_per_atom": -2.802, "energy_above_hull_meV_per_atom": 0, "band_gap_eV": 3.8, "gap_is_direct": false, "least_direct_gap_eV": 3.92, "density_g_per_cm3": 4.41, "volume_Å3_per_atom": 17.46, "magnetic_order_without_4f_moments": "none", "dimensions_of_bonding": 3, "is_polar": false, "nearest_neighbours_Å": {"V–O": 1.65, "Dy–O": 2.26, "Rb–O": 2.73}, "neighbours": {"Rb1": "12 O (6 at 3.18 and 6 at 3.48 Å)", "Rb2": "10 O (1 at 2.73, 6 at 3.01 and 3 at 3.31 Å)", "Dy": "6 O at 2.26 Å [DyO₆ octahedron]", "V": "4 O (1 at 1.65 and 3 at 1.74 Å) [VO₄ tetrahedron]", "O1": "1 V at 1.65 Å and 4 Rb (1 at 2.73 and 3 at 3.48 Å)", "O2": "1 V at 1.74 Å, 1 Dy at 2.26 Å and 4 Rb (2 at 3.01, 1 at 3.18 and 1 at 3.31 Å)"}, "shortest_distances_of_other_pairs_Å": {"Rb–V": 3.47, "Rb–Dy": 3.8, "Dy–V": 3.96}, "lowest_mixture_of_other_formulas": [{"formula": "Rb4V2O7", "space_group": "C2/m", "share_of_atoms": 0.696, "formation_energy_eV_per_atom": -2.46, "structure_is_by_analogy": true}, {"formula": "DyVO4", "space_group": "I4_1/amd", "share_of_atoms": 0.214, "formation_energy_eV_per_atom": -3.316, "structure_is_from": "the Materials Project"}, {"formula": "Dy2O3", "space_group": "Ia-3", "share_of_atoms": 0.089, "formation_energy_eV_per_atom": -3.911, "structure_is_from": "the Materials Project"}], "energy_above_that_mixture_meV_per_atom": -29}, "structure": {"cell": {"a": 5.997, "c": 7.847}, "sites": [["Rb", "1a", 0, 0, 0], ["Rb", "2d", "1/3", "2/3", 0.3013], ["Dy", "1b", 0, 0, 0.5], ["V", "2d", "1/3", "2/3", 0.7438], ["O", "2d", "1/3", "2/3", 0.9538], ["O", "6i", 0.176, 0.824, 0.6688]], "relaxed_in": "r²SCAN", "before_relaxation": {"source": "a calculated one, made by putting other elements into a structure from the Materials Project or the Crystallography Open Database and relaxing it with the learned potential PET-OMat", "space_group": "P-3m1", "cell": {"a": 6.072, "c": 7.975}, "sites": [["Rb", "1a", 0, 0, 0], ["Rb", "2d", "1/3", "2/3", 0.2977], ["Dy", "1b", 0, 0, 0.5], ["V", "2d", "1/3", "2/3", 0.7418], ["O", "2d", "1/3", "2/3", 0.9529], ["O", "6i", 0.1749, 0.8251, 0.667]]}}, "notes_on_the_results": {"notes": ["Through its 6 O, Dy shares corners with 6 V. Through its 4 O, V shares corners with 3 Dy. That count leaves out Rb.", "The relaxed crystal is itself among the listed phases, one built by analogy with a form of Rb₃YV₂O₈.", "No moments survive from a start with parallel spins.", "The band gap is indirect, from M to Γ. The least direct gap lies at a point near k = (0.06, 0, 0.11). Here k is in the reciprocal axes of the conventional cell."]}, "run_times": {"relaxation_and_ground_state": ["The learned potential PET-OMat, first guess at the structure, which DFT may not use (14 atoms): 7 s on 4 vCPUs (Intel Xeon).", "Our DFT code, r²SCAN single point, 2 runs (14 atoms): 15 s (36 k-points, spin-polarised) and 19 s (240 k-points) on 4 vCPUs (Intel Xeon).", "Our DFT code, r²SCAN relaxation (14 atoms, 36 k-points, 6 steps): 14 s on 4 vCPUs (Intel Xeon).", "Our DFT code, r²SCAN single point with band energies, 2 runs (14 atoms, 36 k-points): 11 s (bands at 25 k-points) and 15 s (bands at 38 k-points) on 4 vCPUs (Intel Xeon).", "Together these used 5.4 vCPU-minutes."]}}